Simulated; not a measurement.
{"formula": "Co3SnB", "space_group": "Pm-3m", "property": "magnetic moments under pressure", "method": {"name": "r²SCAN, from cells of slightly less and more volume with the shape and atoms relaxed, at 0 K", "program": "dft", "known_error": "In our tests of r²SCAN on three strongly magnetic metals, the net moment's fall with pressure was within 12% of the measured one in two of them, but three times too small in YFe₂, and in 29 crystals whose d ln m/d ln V was 1 or more, another meta-GGA found no magnetic order in half, and typically differed by a factor of two in the rest."}, "notes": ["The values leave out spin–orbit coupling.", "The remaining notes are on the crystal's structure and ground state.", "r²SCAN puts the magnetic metals Cr, Fe and Co too low in energy beside many of their compounds, so one that has been made can seem unstable, most of all where that element is among its competing phases. r²SCAN puts grey tin, the reference for Sn, about 0.1 eV per atom too far below white tin, the metal (against the real difference in Mehl et al., arXiv:2010.07168). So a metal's formation energy can be about 0.1 eV too high for each Sn atom, as our fit to measured intermetallics also finds, with a wide scatter. That changes its energy above the hull only where elemental Sn is a competing phase.", "r²SCAN can give a metal moments that are too large, or that the real one lacks, and can choose the wrong order."], "values": {"log_moment_slope_with_log_volume": 1.49, "hydrostatic_bulk_modulus_GPa": 191}, "structure": {"cell": {"a": 3.857}, "sites": [["Co", "3c", 0, 0.5, 0.5], ["Sn", "1a", 0, 0, 0], ["B", "1b", 0.5, 0.5, 0.5]], "relaxed_in": "r²SCAN", "starting_structure": "a calculated one from the Alexandria database"}, "ground_state": {"method": "r²SCAN", "program": "dft", "energy_above_hull_meV_per_atom": 136, "magnetic_order": "ferromagnetic"}, "notes_on_the_results": {"notes": ["With 2% less and more volume (steps of 0.02 in ln V), and the shape and atoms relaxed, in the same magnetic order, the pressure changes by +3.95 and −3.70 GPa, which is a bulk modulus of 191 GPa.", "The integral of the spin density's size, which is 0.70 μB per atom, changes by −3.35% when squeezed and by +2.59% when stretched, so d ln m/d ln V is 1.49. The net moment changes by −0.094 and +0.065 μB per formula unit."]}, "run_times": {"this_property": ["r²SCAN relaxation in a fixed cell, 3 runs (5 atoms, 1,458 k-points, spin-polarised, 1 step): 13 s each on 4 vCPUs (AMD EPYC), summing to 39 s."]}}